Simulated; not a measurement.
{"formula": "BiScO3", "space_group": "C2/c", "property": "refractive index and optical absorption", "method": {"name": "r²SCAN by independent particles, moved to HSE06's gap, without excitons, local fields, phonons or spin–orbit coupling", "program": "dft", "known_error": "In our tests on 54 crystals with direct gaps over 1.2 eV, it missed the refractive index measured below the gap by 3% on average, while Abbe numbers were about a quarter too high, and absorption near the edge was often only half the measured."}, "notes": ["If p, d or f levels of Bi form a band edge, spin–orbit coupling mixes them, which can shrink the spread between polarisations.", "The onsets share the error of HSE06's gap. In our tests on 56 compounds of Tl, Pb or Bi, HSE06 without spin–orbit coupling missed the measured gap by 0.5 eV on average, and was usually too wide.", "Coordinates of k are in the reciprocal axes of the conventional cell.", "The remaining notes are on the crystal's structure and ground state.", "With spin–orbit coupling a gap in r²SCAN is usually too narrow, so it needn't be nearer the real one than the gap without."], "caution": "Some of these results are doubtful; see the notes after them.", "structure": {"cell": {"a": 9.889, "b": 5.833, "c": 10.063, "beta": 108.47}, "sites": [["Bi", "8f", 0.1354, 0.1826, 0.6337], ["Sc", "4c", 0.25, 0.25, 0], ["Sc", "4e", 0, 0.2479, 0.25], ["O", "8f", 0.0809, 0.182, 0.082], ["O", "8f", 0.1474, 0.0317, 0.8344], ["O", "8f", 0.1602, 0.4642, 0.3673]], "relaxed_in": "r²SCAN", "starting_structure": "a calculated one from the Materials Project"}, "values": {"refractive_index_at_long_wavelengths": 2.26, "electronic_permittivity": 5.11, "refractive_index_at_589_nm": 2.34, "refractive_index_at_589_nm_by_polarisation": {"along b": 2.3, "at 33° from c": 2.34, "at 52° from a": 2.37}, "birefringence_at_long_wavelengths": 0.059, "birefringence_at_589_nm": 0.07, "abbe_number": 23, "onset_of_direct_absorption_at_1_per_μm_eV": 4.07, "onset_above_band_gap_eV": 0.18, "onset_of_direct_absorption_at_10_per_μm_eV": 4.62, "direct_absorption_at_589_nm_per_μm": 0, "efficiency_of_an_ideal_solar_cell_0.5_μm_thick_by_direct_absorption_percent": 0.0}, "ground_state": {"method": "r²SCAN", "program": "dft", "energy_above_hull_meV_per_atom": 25, "magnetic_order": "none"}, "notes_on_the_results": {"notes": ["Every transition is moved up by 0.67 eV, which makes the least direct gap 4.05 eV, as in HSE06. The band gap in HSE06 is 3.89 eV, and without phonons nothing is absorbed between the two.", "The transition across r²SCAN's least direct gap, at the zone-boundary point k = (1, 0, 0), is allowed: its Kane energy 2|p|²/m is 2.1 eV, as a mean over polarisations.", "Some polarisation reaches 1 per μm at 4.05 eV, and at 4.37 eV all of them do, a spread of 0.32 eV.", "Up to 11 eV, the mean ε₂, smoothed, has a peak of 10 at 7.0 eV.", "Spin–orbit coupling, which is left out, narrows the least direct gap by 0.27 eV, and may move the onsets by as much.", "The remaining notes are on the crystal's structure and ground state.", "The crystal's relaxation began in space group Cc with 20 atoms in the primitive cell, and ended within 0.03 Å of the higher symmetry of space group C2/c.", "Without spin–orbit coupling, a wide gap in r²SCAN of an oxide of Bi is typically within about 10% of the measured edge of absorption."]}, "run_times": {"this_property": ["HSE06 single point with band energies (20 atoms, 24 k-points, bands at 1 k-point): 85 s on 16 vCPUs (AMD EPYC).", "r²SCAN single point with independent-particle optics, 2 runs (20 atoms, 64 k-points): 44 s (1 k-point for the optics, 52 empty bands) and 20 min (80 empty bands) on 4 vCPUs.", "Together these used 1.7 vCPU-hours."]}}